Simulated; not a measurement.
{"film": "amorphous SiBCN with 8% H", "guest": "Bi", "method": "Plane-wave PAW DFT in our DFT code, at Γ, in fixed periodic cells with one added atom of the guest. Many starts were proposed by a learned potential, and r²SCAN found every structure here, with a cutoff of 330 eV, coarse grids and a held total spin. Energies are single points at those structures, with a free spin and the program's search for lower electronic states, in r²SCAN, r²SCAN+rVV10 and PBEsol at 570 eV, and in HSE06 and DD-PBE0 at 510 eV. (The cutoffs are smooth, and the program's warnings quote their upper ends, 10% higher.) Another method may prefer another site, spin or path than r²SCAN's. DD-PBE0 is PBE0 with 1/ε∞ of exact exchange, here 0.27. A full shell with a wide gap was tested for a magnetic state only in r²SCAN. There is no spin–orbit coupling, and no thermal or zero-point term. A cell's highest filled and lowest empty Kohn–Sham levels are given where they lie at the guest, shifted for its images, which can put them outside the gap.", "cells": "The film is modelled by 5 periodic cells, with no surface, which were chosen from 12 for a low energy and a wide gap. Each was built from chosen groups, with no dangling bond, by Wooten, Winer and Weaire's bond switching on our own rough springs, at a chosen 2.3 g/cm³, so its chemistry is assumed, and a deposited film has more defects. The learned potential PET-MAD-S 1.6 then relaxed each, with or without a brief anneal, and kept whichever of 20 or more local disturbances lowered it, and r²SCAN+rVV10 relaxed it to zero stress. This record uses 3 of them. Once relaxed, the first has a threefold Si, a twofold B and two threefold C, and the second a twofold N.", "check_against_measurements": "We found no measured energy of solution or charge level to check these against. Ten ions' bonds in silica, two silicate glasses and As₂Se₃ were a mean of 3.7% from those in X-ray absorption, and mostly too long, which missed our mark of 3%. The measured ions have compensating charges nearby, which these lack, and six are in a glass of another composition.", "known_errors": "Cells scatter by a median 0.14 eV, and in 10 trials another seed's first search moved the stablest energy by a mean of 0.15 eV (each about 6% of a typical one), and at worst by 0.65 eV. In cells four times as large, 9 energies at charge +1 moved by a mean of 0.02 eV (about 1%), 16 at +2 by 0.10 eV (2%), and 10 at higher charges by 0.25 eV (5%), and at worst by 0.53 eV. About a tenth of charged sites have a potential that is centred away from the guest, and can be further off. VASP's r²SCAN, at the same structures, differed from 21 energies of solution by a mean of 0.04 eV (1.5%). A search twice as hard found a site over 0.1 eV lower for 16 of 81 charges, and ended that much higher for 3. Real films have rarer and deeper sites, and other defects, than a few small cells do, and their density may differ.", "film_alone": {"atoms_in_a_cell": {"Si": 28, "B": 24, "N": 54, "C": 8, "H": 10}, "density_g_per_cm3": 2.4, "r²SCAN_permittivity_at_Γ_as_a_median_of_three_cells": {"static": 6.78, "optical": 3.76}, "gap_at_Γ_eV": {"r²SCAN": 2.57, "r²SCAN+rVV10": 2.55, "PBEsol": 2.1, "HSE06": 3.32, "DD-PBE0": 4.23}, "flaws_summed_over_these_cells": {"Si with 3 bonds": 1, "Si with 5 bonds": 1, "B with 2 bonds": 1, "N with 4 bonds": 4, "C with 3 bonds": 2, "N with 2 bonds": 1, "B with 4 bonds": 2}}, "definitions": "An energy of solution is that of moving one atom from its own crystal (rhombohedral Bi, relaxed in each semilocal method on a dense mesh), or from the vacuum, to the lowest site found in a cell. Any electrons go to or from the middle of that method's gap. A real contact sets another Fermi level, and each eV higher adds the charge × 1 eV, so a negative energy needn't mean that the metal dissolves. A charge is the whole cell's, and needn't be the guest's oxidation state. Its images are corrected by Kumagai and Oba's scheme. Charges from −1 to +4 were tried. A learned potential relaxed over 100 starts in a cell, in its voids and its bonds, and at each charge r²SCAN relaxed the lowest few and some others. In cell 1 r²SCAN also started from low sites found there for Sb. The guest replaces no atom, so a slow reaction with the film could end lower. A charge has values only if r²SCAN leaves no loose electron, hole or spin in the film in at least half of the cells, though the film's own bonds may take up or give a pair of electrons. A level under 0 or over the gap lies in a band. Two of the film's atoms count as bonded up to 0.33 Å over their covalent radii's sum, unless both are Si, Ge, B or P and they share two or more N, O or C neighbours. A bond is listed as broken or made only if their distance also changes by over 0.5 Å, and a metal's contacts with metals, Si or Ge aren't listed.", "stablest_charge_at_mid-gap": {"r²SCAN": "0", "r²SCAN+rVV10": "0", "PBEsol": "0", "HSE06": "0", "DD-PBE0": "0"}, "its_mean_energy_of_solution_eV": {"from_its_crystal": {"r²SCAN": -0.07, "r²SCAN+rVV10": -0.28, "PBEsol": 0.24}, "from_the_free_atom": {"r²SCAN": -2.35, "r²SCAN+rVV10": -2.83, "PBEsol": -2.66, "HSE06": -2.07, "DD-PBE0": -2.06}}, "references'_moments_μB": {"the_free_atom": 3.0}, "mean_charge_levels_over_the_valence_edge_eV": {"r²SCAN": {"+3/+1": -0.41, "+1/0": 0.48, "0/−1": 1.9}, "r²SCAN+rVV10": {"+3/+1": -0.41, "+1/0": 0.46, "0/−1": 1.9}, "PBEsol": {"+3/+1": -0.41, "+1/0": 0.47, "0/−1": 1.75}, "HSE06": {"+3/+1": 0.16, "+1/0": 1.06, "0/−1": 2.39}, "DD-PBE0": {"+3/+1": 0.61, "+1/0": 1.52, "0/−1": 2.86}}, "methods_agree_on": {"the_stablest_charge": true, "the_sign_from_its_crystal": false, "the_sign_from_the_free_atom": true}, "by_charge": {"−1": {"mean_from_its_crystal_eV": {"r²SCAN": 0.55, "r²SCAN+rVV10": 0.34, "PBEsol": 0.94}, "mean_from_the_free_atom_eV": {"r²SCAN": -1.74, "r²SCAN+rVV10": -2.2, "PBEsol": -1.96, "HSE06": -1.34, "DD-PBE0": -1.32}, "r²SCAN_lowest_sites": {"cell 1": {"from_its_crystal_eV": -0.7, "charge_correction_in_that_eV": 0.25, "film's_bonds_changed": {"broken": {"Si–N": 6, "Si–C": 2, "B–N": 3, "B–C": 3, "N–H": 1}, "made": {"Si–C": 2, "Si–N": 5, "Si–B": 1, "B–C": 3, "B–N": 3, "N–H": 1}}, "neighbours_Å": "N 2.22, C 2.36", "guest's_Bader_charge_e": 0.94, "cell's_moment_μB": 0.0, "guest's_Hirshfeld_moment_μB": 0.69, "lowest_empty_level": {"over_the_film's_valence_edge_eV": 2.64, "share_on_the_guest": 0.54}, "atoms_within_3.6_Å_of_the_guest_xyz": "N 0.94 -2.01 0.12; C 1.96 0.50 -1.21; N 2.53 -0.17 1.29; B 3.00 0.10 -0.12; B 1.61 -0.32 -2.52; Si 2.09 -1.82 1.35; N 0.28 -0.14 -3.24; H -0.63 2.98 1.16; N 0.18 2.90 1.77; B -2.88 -1.44 -1.23; B 2.32 1.86 -1.87; Si 1.29 -3.08 -1.15; N -2.20 -1.30 -2.50; B 1.33 3.20 0.91"}, "cell 2": {"charge_correction_in_that_eV": 0.09, "film's_bonds_changed": {"broken": {"Si–N": 3, "B–C": 1, "B–N": 2, "N–H": 1}, "made": {"Si–N": 2, "Si–B": 1, "B–N": 3, "N–H": 1}}, "neighbours_Å": "N 2.31, N 2.42", "guest's_Bader_charge_e": 0.71, "cell's_moment_μB": 0, "atoms_within_3.6_Å_of_the_guest_xyz": "N 1.37 -0.72 1.71; N 0.13 2.42 -0.10; H 2.50 0.19 -1.49; B -2.19 -1.07 1.65; B -2.49 1.42 -1.03; B 2.35 -1.66 1.24; C -1.11 -1.97 2.24; N -2.85 0.07 -1.44; Si -1.16 2.86 0.92; Si 0.36 -1.26 2.98; N -1.73 2.26 -1.98; H -2.53 -0.14 -2.38; Si -0.24 3.12 -1.63; N 3.38 0.36 -1.01; C -2.83 2.12 0.39; N -1.15 2.22 2.55"}, "cell 3": {"from_its_crystal_eV": 1.59, "charge_correction_in_that_eV": 0.21, "film's_bonds_changed": {"broken": {"Si–N": 1, "N–H": 1}, "made": {"Si–H": 1}}, "neighbours_Å": "N 2.24", "guest's_Bader_charge_e": 0.62, "cell's_moment_μB": 2.0, "guest's_Hirshfeld_moment_μB": 1.43, "highest_filled_level": {"over_the_film's_valence_edge_eV": 1.45, "share_on_the_guest": 0.58}, "atoms_within_3.6_Å_of_the_guest_xyz": "N 1.57 0.67 1.45; N -2.45 1.71 -0.81; N -2.51 -1.70 0.63; Si 2.99 -0.20 1.20; H -1.94 2.04 1.65; N -1.43 -0.55 2.94; H -0.14 2.71 -2.00; H -0.75 -1.30 3.02; Si 1.33 1.98 2.48; B -1.88 -2.90 0.26; N 2.54 -1.99 1.38; Si -3.08 1.53 0.89"}}}, "0": {"mean_from_its_crystal_eV": {"r²SCAN": -0.07, "r²SCAN+rVV10": -0.28, "PBEsol": 0.24}, "mean_from_the_free_atom_eV": {"r²SCAN": -2.35, "r²SCAN+rVV10": -2.83, "PBEsol": -2.66, "HSE06": -2.07, "DD-PBE0": -2.06}, "r²SCAN_lowest_sites": {"cell 1": {"from_its_crystal_eV": -1.14, "film's_bonds_changed": {"broken": {"Si–N": 6, "Si–C": 2, "B–N": 3, "B–C": 3, "N–H": 1}, "made": {"Si–C": 1, "Si–N": 5, "Si–B": 1, "B–C": 3, "B–N": 3, "N–H": 1}}, "neighbours_Å": "N 2.24, C 2.35", "guest's_Bader_charge_e": 0.95, "cell's_moment_μB": 1.0, "guest's_Hirshfeld_moment_μB": 0.69, "highest_filled_level": {"over_the_film's_valence_edge_eV": 0.78, "share_on_the_guest": 0.57}, "lowest_empty_level": {"over_the_film's_valence_edge_eV": 2.21, "share_on_the_guest": 0.55}, "atoms_within_3.6_Å_of_the_guest_xyz": "N 0.93 -2.04 0.14; C 1.97 0.49 -1.19; N 2.53 -0.18 1.31; B 1.62 -0.33 -2.51; B 3.01 0.08 -0.10; Si 2.09 -1.82 1.36; N 0.29 -0.15 -3.23; H -0.60 2.99 1.28; B -2.88 -1.46 -1.21; N 0.24 2.95 1.85; B 2.34 1.85 -1.85; Si 1.31 -3.08 -1.14; N -2.19 -1.32 -2.48"}, "cell 2": {"from_its_crystal_eV": 0.04, "film's_bonds_changed": {"broken": {"Si–N": 3, "B–N": 1, "N–H": 1}, "made": {"Si–N": 2, "Si–B": 1, "B–N": 1, "N–H": 1}}, "neighbours_Å": "N 2.25, N 2.36", "guest's_Bader_charge_e": 1.11, "cell's_moment_μB": 1.0, "guest's_Hirshfeld_moment_μB": 0.65, "highest_filled_level": {"over_the_film's_valence_edge_eV": 0.2, "share_on_the_guest": 0.47}, "lowest_empty_level": {"over_the_film's_valence_edge_eV": 1.48, "share_on_the_guest": 0.5}}, "cell 3": {"from_its_crystal_eV": 0.88, "film's_bonds_changed": {"broken": {"Si–N": 1, "N–H": 1}, "made": {"Si–H": 1}}, "neighbours_Å": "N 2.21, N 2.38, N 2.68", "guest's_Bader_charge_e": 1.18, "cell's_moment_μB": 1.0, "guest's_Hirshfeld_moment_μB": 0.67, "highest_filled_level": {"over_the_film's_valence_edge_eV": 0.37, "share_on_the_guest": 0.5}, "lowest_empty_level": {"over_the_film's_valence_edge_eV": 1.75, "share_on_the_guest": 0.53}, "atoms_within_3.6_Å_of_the_guest_xyz": "N 1.81 0.93 0.86; N -1.07 -0.26 2.11; N -2.27 -1.42 -0.06; H -0.59 -1.10 2.45; B -2.47 -0.82 1.47; H -1.71 2.32 0.98; B -1.64 -2.65 -0.43; Si 3.24 0.08 0.52; N -2.19 1.99 -1.49; N 2.78 -1.70 0.70; Si 1.62 2.30 1.83; Si -2.84 1.82 0.20; N 0.00 2.38 2.52; N -0.86 -3.34 0.58; Si -0.69 1.07 3.35"}}}, "+1": {"mean_from_its_crystal_eV": {"r²SCAN": 0.73, "r²SCAN+rVV10": 0.53, "PBEsol": 0.83}, "mean_from_the_free_atom_eV": {"r²SCAN": -1.55, "r²SCAN+rVV10": -2.02, "PBEsol": -2.07, "HSE06": -1.46, "DD-PBE0": -1.46}, "r²SCAN_lowest_sites": {"cell 1": {"from_its_crystal_eV": -0.66, "charge_correction_in_that_eV": 0.13, "film's_bonds_changed": {"broken": {"Si–N": 6, "Si–C": 2, "B–N": 3, "B–C": 3, "N–H": 1}, "made": {"Si–C": 2, "Si–N": 5, "Si–B": 1, "B–C": 3, "B–N": 3, "N–H": 1}}, "neighbours_Å": "N 2.21, C 2.27, N 2.39", "guest's_Bader_charge_e": 1.46, "cell's_moment_μB": 0, "lowest_empty_level": {"over_the_film's_valence_edge_eV": 1.16, "share_on_the_guest": 0.53}, "atoms_within_3.6_Å_of_the_guest_xyz": "N 0.61 -2.12 -0.03; C 1.74 0.36 -1.41; N 2.12 -0.29 1.07; B 2.75 -0.06 -0.32; Si 1.77 -2.01 1.21; B 1.32 -0.46 -2.69; H -0.93 2.88 0.99; N -0.11 2.77 1.60; N -0.05 -0.26 -3.30; B 1.04 3.10 0.75; B 2.07 1.75 -2.04; Si 0.99 -3.20 -1.30"}, "cell 2": {"charge_correction_in_that_eV": 0.25, "film's_bonds_changed": {"broken": {"Si–N": 3, "B–C": 1, "B–N": 2, "N–H": 1}, "made": {"Si–N": 2, "Si–B": 1, "B–N": 3, "N–H": 1}}, "neighbours_Å": "N 2.26, N 2.33", "guest's_Bader_charge_e": 1.13, "cell's_moment_μB": 0.0, "guest's_Hirshfeld_moment_μB": 0.63, "highest_filled_level": {"over_the_film's_valence_edge_eV": -0.14, "share_on_the_guest": 0.48}, "lowest_empty_level": {"over_the_film's_valence_edge_eV": 1.12, "share_on_the_guest": 0.48}}, "cell 3": {"from_its_crystal_eV": 1.51, "charge_correction_in_that_eV": 0.31, "film's_bonds_changed": {"broken": {"Si–N": 1, "N–H": 1}, "made": {"Si–H": 1}}, "neighbours_Å": "N 2.16, N 2.36, N 2.55", "guest's_Bader_charge_e": 1.64, "cell's_moment_μB": 0, "lowest_empty_level": {"over_the_film's_valence_edge_eV": 0.77, "share_on_the_guest": 0.51}, "atoms_within_3.6_Å_of_the_guest_xyz": "N 1.44 1.52 0.55; N -1.41 0.27 1.87; N 2.28 -1.07 0.39; H -1.12 -0.57 2.37; N -2.64 -0.83 -0.37; N -1.16 -2.67 0.26; B -2.03 -2.06 -0.75; Si 2.94 0.76 0.23; B -2.84 -0.23 1.16; B 2.08 -2.14 1.48; B 0.11 -3.38 0.04; H -1.97 2.81 0.63; Si 1.23 2.90 1.53"}}}, "+3": {"mean_from_its_crystal_eV": {"r²SCAN": 4.11, "r²SCAN+rVV10": 3.9, "PBEsol": 3.76}, "mean_from_the_free_atom_eV": {"r²SCAN": 1.83, "r²SCAN+rVV10": 1.35, "PBEsol": 0.86, "HSE06": 1.55, "DD-PBE0": 1.55}, "r²SCAN_lowest_sites": {"cell 1": {"from_its_crystal_eV": 3.99, "charge_correction_in_that_eV": 1.55, "film's_bonds_changed": {"broken": {"Si–N": 7, "Si–C": 1, "B–N": 2, "B–C": 3, "N–H": 1}, "made": {"Si–C": 2, "Si–N": 7, "B–C": 3, "B–N": 2, "N–H": 1}}, "neighbours_Å": "N 2.22, N 2.47, C 2.53, N 2.64", "guest's_Bader_charge_e": 1.57, "cell's_moment_μB": 0, "atoms_within_3.6_Å_of_the_guest_xyz": "N 1.58 0.49 -1.49; N 2.16 0.33 1.16; C 1.05 -2.27 0.37; N -2.37 -1.16 0.02; B -2.73 -0.06 -0.86; Si 1.93 -1.37 1.73; N 0.46 -1.15 2.69; H -2.10 -2.07 -0.35; Si 2.84 0.85 -0.40; B 1.63 -2.35 -0.95; N -2.23 -0.03 -2.22; N -2.47 0.46 2.30; Si 2.01 -0.52 -2.79; Si -2.97 -1.09 1.67"}, "cell 2": {"from_its_crystal_eV": 4.03, "charge_correction_in_that_eV": 1.62, "film's_bonds_changed": {"broken": {"Si–N": 3, "B–C": 1, "B–N": 2, "N–H": 1}, "made": {"Si–N": 2, "Si–B": 1, "B–N": 2, "N–H": 1}}, "neighbours_Å": "N 2.21, N 2.27, N 2.46", "guest's_Bader_charge_e": 1.63, "cell's_moment_μB": 0, "lowest_empty_level": {"over_the_film's_valence_edge_eV": 0.54, "share_on_the_guest": 0.44}, "atoms_within_3.6_Å_of_the_guest_xyz": "N 0.61 -0.85 1.94; N -0.62 2.18 0.13; N 2.36 0.20 -0.69; H 2.22 0.10 -1.70; B 1.60 -1.85 1.56; Si -1.02 2.92 -1.41; H 1.19 3.23 0.50; Si -1.94 2.67 1.14; Si -0.48 -1.43 3.18; B -3.24 1.19 -0.80; N 1.39 -3.14 0.94; Si 2.99 1.93 -0.44; N 2.09 2.83 0.74"}, "cell 3": {"from_its_crystal_eV": 4.32, "charge_correction_in_that_eV": 2.05, "film's_bonds_changed": {"broken": {"B–N": 1}}, "neighbours_Å": "N 2.21, N 2.25, N 2.32", "guest's_Bader_charge_e": 1.67, "cell's_moment_μB": 0, "lowest_empty_level": {"over_the_film's_valence_edge_eV": 0.08, "share_on_the_guest": 0.55}, "atoms_within_3.6_Å_of_the_guest_xyz": "N -0.65 0.05 2.11; N 0.46 -1.82 1.25; N -2.09 -0.19 -0.99; B 0.19 -1.05 2.53; H 1.38 -2.27 1.23; Si -2.22 1.40 -1.78; B -3.15 -0.56 -0.01; N -1.33 2.74 -1.07; Si -2.10 0.76 2.73; Si -0.69 -3.19 1.36; N -1.08 -3.39 -0.27; N -0.95 -1.35 -3.18"}}}}, "charges_with_no_value": {"+2": "In r²SCAN a hole lies in the film, or in a new bond between its anions, in most or all of the cells.", "+4": "In r²SCAN a hole lies in the film, or in a new bond between its anions, in most or all of the cells."}, "doubts": ["Some of these results are doubtful; see the notes after them."], "notes_on_the_results": {"doubts": ["At charge −1 in cell 1, in r²SCAN, r²SCAN+rVV10, PBEsol, HSE06 and DD-PBE0, much of the spin lies in the film, away from the guest.", "At charge −1 in cell 1, the state in r²SCAN, r²SCAN+rVV10, PBEsol, HSE06 and DD-PBE0 has a moment of about 0 μB, but the structure was found with 2.", "At charge −1 in cell 1, the program questions the state or energy in r²SCAN, r²SCAN+rVV10 and PBEsol (cancelled_moments).", "At charge −1 in cell 1, the guest binds to or undoes a flaw of the cell's own (B with 2 bonds, C with 3 bonds, N with 4 bonds, Si with 3 bonds, Si with 5 bonds), which may hold some of the charge, and may be rarer in a real film.", "At charge −1 in cell 2, the guest binds to or undoes a flaw of the cell's own (N with 2 bonds), which may hold some of the charge, and may be rarer in a real film.", "At charge −1 in cell 2, the film ends 1.93 eV lower in r²SCAN once the guest is taken out again, and that gain isn't counted.", "At charge −1 in cell 3, the guest binds to or undoes a flaw of the cell's own (N with 4 bonds), which may hold some of the charge, and may be rarer in a real film.", "At charge 0 in cell 1, the guest binds to or undoes a flaw of the cell's own (B with 2 bonds, N with 4 bonds, Si with 5 bonds), which may hold some of the charge, and may be rarer in a real film.", "At charge 0 in cell 2, a site that was lower only by the film's own settling was passed over.", "At charge 0 in cell 3, the guest binds to or undoes a flaw of the cell's own (N with 4 bonds), which may hold some of the charge, and may be rarer in a real film.", "At charge +1 in cell 1, the guest binds to or undoes a flaw of the cell's own (B with 2 bonds, C with 3 bonds, N with 4 bonds, Si with 3 bonds, Si with 5 bonds), which may hold some of the charge, and may be rarer in a real film.", "At charge +1 in cell 2, in PBEsol, a hole lies in the film, or in a new bond between its anions.", "At charge +1 in cell 2, in r²SCAN, r²SCAN+rVV10, HSE06 and DD-PBE0, much of the spin lies in the film, away from the guest.", "At charge +1 in cell 2, the state in r²SCAN, r²SCAN+rVV10, PBEsol, HSE06 and DD-PBE0 has a moment of about 0 μB, but the structure was found with 2.", "At charge +1 in cell 2, the guest binds to or undoes a flaw of the cell's own (N with 2 bonds), which may hold some of the charge, and may be rarer in a real film.", "At charge +1 in cell 2, the film ends 1.93 eV lower in r²SCAN once the guest is taken out again, and that gain isn't counted.", "At charge +1 in cell 3, the guest binds to or undoes a flaw of the cell's own (N with 4 bonds), which may hold some of the charge, and may be rarer in a real film.", "At charge +3 in cell 1, the guest binds to or undoes a flaw of the cell's own (C with 3 bonds, N with 4 bonds, Si with 3 bonds, Si with 5 bonds), which may hold some of the charge, and may be rarer in a real film.", "At charge +3 in cell 1, the film ends 0.98 eV lower in r²SCAN once the guest is taken out again, and that gain isn't counted.", "At charge +3 in cell 2, the guest binds to or undoes a flaw of the cell's own (N with 2 bonds, N with 4 bonds), which may hold some of the charge, and may be rarer in a real film.", "At charge +3 in cell 2, the film is close to its structure at another charge, which ends 1.93 eV lower in r²SCAN once the guest is taken out, and that gain isn't counted here either.", "At charge +3 in cell 3, the guest binds to or undoes a flaw of the cell's own (B with 4 bonds), which may hold some of the charge, and may be rarer in a real film."]}, "run_times": ["the guest's starting places, by geometry alone, 3 runs: 14 to 17 s each on 4 vCPUs (AMD EPYC 9755).", "relaxations with a learned potential, and not DFT, 36 runs (125 atoms): 3 to 25 s each on one shared H100.", "relaxations at each charge, in r²SCAN at the searches' cutoff, in our DFT code, 3 runs (125 atoms): 205 to 288 s each on one H100.", "relaxations at each charge, in r²SCAN at the searches' cutoff, in our DFT code, 7 runs (125 atoms): 176 to 2,128 s each on 4 vCPUs (AMD EPYC 9755).", "relaxations of the film with the guest taken out, in r²SCAN at the searches' cutoff, in our DFT code, 13 runs (124 atoms): 60 to 703 s each on 4 vCPUs (AMD EPYC, AMD EPYC 9755).", "single points in r²SCAN, with the search for lower states, in our DFT code, 13 runs (124 atoms): 51 to 572 s each on 8 vCPUs (AMD EPYC 9755).", "single points in r²SCAN, then r²SCAN+rVV10, then PBEsol, with the search for lower states, in our DFT code, 18 runs (124 to 125 atoms): 41 to 372 s each on 8 vCPUs (AMD EPYC, AMD EPYC 9755).", "single points in HSE06, then DD-PBE0, with the search for lower states, in our DFT code, 3 runs (124 atoms): 13 to 15 s each on one H200.", "single points in HSE06, then DD-PBE0, with the search for lower states, in our DFT code, 15 runs (125 atoms): 16 to 37 s each on one H100.", "the free atom in r²SCAN, in our DFT code (1 atoms): 50 s on 8 vCPUs (AMD EPYC).", "the free atom in r²SCAN+rVV10, in our DFT code (1 atoms): 84 s on 8 vCPUs (AMD EPYC).", "the free atom in PBEsol, in our DFT code (1 atoms): 26 s on 8 vCPUs (AMD EPYC).", "the free atom in HSE06, in our DFT code (1 atoms): 40 s on 8 vCPUs (AMD EPYC).", "the free atom in DD-PBE0, in our DFT code (1 atoms): 52 s on 8 vCPUs (AMD EPYC 9755).", "the guest's own crystal, relaxed in r²SCAN, in our DFT code (2 atoms): 26 s on 8 vCPUs (AMD EPYC).", "the guest's own crystal, relaxed in r²SCAN+rVV10, in our DFT code (2 atoms): 35 s on 8 vCPUs (AMD EPYC).", "the guest's own crystal, relaxed in PBEsol, in our DFT code (2 atoms): 16 s on 8 vCPUs (AMD EPYC)."]}